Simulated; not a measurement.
{"formula": "K6CuSi2O8", "space_group": "P-1", "property": "relaxed structure and formation energy", "method": {"name": "r²SCAN", "program": "dft", "known_error": "On oxides and halides in our tests, it missed measured formation enthalpies by 0.07 eV per atom and volumes by 1% on average. Its competing phases and elements may have used one too. Put on one zero, their energies agreed within 0.13 meV per atom in nine of ten, but about one magnetic run in fifty ended in another state."}, "notes": ["A learned potential took the relaxation's first steps, and DFT finished it. No distortion of lower symmetry was looked for, except any that an order of spins or orbitals brings, so the crystal may be unstable against one.", "The hull is built from a list of measured and predicted phases of these elements, in the same method. Most of those were relaxed by a learned potential and then loosely by DFT, which in a few left the potential's cell as it was.", "In our tests the cohesive energies of 22 transition metals missed by 0.4 eV per atom on average, and a compound carries its elements' errors in proportion.", "A label such as K1 counts that element's sites, in the structure's order.", "The formation energy is relative to bcc K, fcc Cu, diamond Si and O₂ molecules.", "Our list of phases has no other structure of this formula, so none was compared.", "Its gap is called direct or indirect in the zone of the magnetic cell, which is twice as large as the crystal's primitive cell and folds its bands.", "r²SCAN can choose the wrong magnetic order, or give one to a crystal that really has none."], "caution": "Some of these results are doubtful; see the notes after them.", "structure": {"cell": {"a": 6.17, "b": 6.675, "c": 7.499, "alpha": 83.28, "beta": 87.48, "gamma": 69.87}, "sites": [["K", "2i", 0.1996, 0.1953, 0.5255], ["K", "2i", 0.2738, 0.3137, 0.0597], ["K", "2i", 0.3462, 0.6701, 0.3347], ["Cu", "1a", 0, 0, 0], ["Si", "2i", 0.2186, 0.7399, 0.7685], ["O", "2i", 0.0191, 0.0423, 0.2526], ["O", "2i", 0.1677, 0.5318, 0.7144], ["O", "2i", 0.254, 0.7291, 0.9895], ["O", "2i", 0.4363, 0.7754, 0.6579]], "relaxed_in": "r²SCAN", "before_relaxation": {"source": "a calculated one from the Materials Project", "space_group": "P-1", "cell": {"a": 6.282, "b": 6.752, "c": 7.615, "alpha": 83.46, "beta": 87.66, "gamma": 69.85}, "sites": [["K", "2i", 0.2005, 0.1957, 0.5245], ["K", "2i", 0.275, 0.3142, 0.059], ["K", "2i", 0.3466, 0.6725, 0.3326], ["Cu", "1a", 0, 0, 0], ["Si", "2i", 0.2194, 0.7404, 0.7681], ["O", "2i", 0.0164, 0.0416, 0.2534], ["O", "2i", 0.1678, 0.5326, 0.715], ["O", "2i", 0.256, 0.7304, 0.988], ["O", "2i", 0.4358, 0.7746, 0.6578]]}}, "values": {"formation_energy_eV_per_atom": -2.188, "energy_above_hull_meV_per_atom": 0, "cohesive_energy_eV_per_atom": 4.6, "band_gap_eV": 1.69, "gap_is_direct": false, "least_direct_gap_eV": 1.7, "density_g_per_cm3": 2.78, "volume_Å3_per_atom": 16.94, "magnetic_order": "antiferromagnetic", "kind_of_order_is_decided_in_this_method": true, "net_moment_μB_per_formula_unit": 0.0, "dimensions_of_bonding": 3, "is_polar": false, "nearest_neighbours_Å": {"Si–O": 1.62, "Cu–O": 1.95, "K–O": 2.63}, "neighbours": {"K1": "6 O at 2.64 to 2.91 Å", "K2": "6 O at 2.71 to 3.07 Å [1 more O at 3.40 Å]", "K3": "6 O at 2.63 to 3.16 Å", "Cu": "4 O (2 at 1.95 and 2 at 1.96 Å) [CuO₄ square, angles 80 to 100°]", "Si": "4 O (2 at 1.62 and 2 at 1.67 Å) [SiO₄ tetrahedron, angles 98 to 113°]", "O1": "1 Si at 1.67 Å, 1 Cu at 1.96 Å (Si–O–Cu 91°) and 4 K at 2.63 to 3.00 Å", "O2": "1 Si at 1.62 Å and 6 K at 2.74 to 3.16 Å", "O3": "1 Si at 1.67 Å, 1 Cu at 1.95 Å (Si–O–Cu 91°) and 3 K (1 at 2.63, 1 at 2.72 and 1 at 2.84 Å)", "O4": "1 Si at 1.62 Å and 5 K at 2.64 to 2.80 Å"}, "shortest_distances_of_other_pairs_Å": {"Cu–Si": 2.6, "K–Cu": 3.19, "K–Si": 3.25, "K–K": 3.32}, "lowest_mixture_of_other_formulas": [{"formula": "K6Si2O7", "space_group": "P2_1/c", "share_of_atoms": 0.882, "formation_energy_eV_per_atom": -2.369, "structure_is_from": "the Materials Project"}, {"formula": "CuO", "space_group": "C2/c", "share_of_atoms": 0.118, "formation_energy_eV_per_atom": -0.771, "structure_is_from": "the Materials Project"}], "energy_above_that_mixture_meV_per_atom": -7}, "notes_on_the_results": {"notes": ["Through its 4 O, Cu shares edges with 2 Si. Through its 4 O, Si shares an edge with 1 Cu. That count leaves out K.", "The relaxed crystal is itself among the listed phases, one from the Materials Project, and the Materials Project or the COD lists a sample in its space group.", "Without a U, the gap in r²SCAN of a compound with moments on an open d shell can be several times too narrow."]}, "run_times": {"relaxation_and_ground_state": ["The learned potential PET-MAD, first guess at the structure, which DFT may not use (17 atoms): 11 s on 4 vCPUs (AMD EPYC).", "r²SCAN single point, 17 runs (spin-polarised): from 8 s (17 atoms, 36 k-points, light settings) to 25 s (17 atoms, 144 k-points) on 16 vCPUs (AMD EPYC), summing to 3.5 min.", "r²SCAN single point (17 atoms, 36 k-points, light settings): 11 s on 4 vCPUs (AMD EPYC).", "r²SCAN relaxation (17 atoms, 36 k-points, spin-polarised, 5 steps): 14 s on 16 vCPUs (AMD EPYC).", "r²SCAN single point with band energies, 2 runs (34 atoms, 72 k-points, spin-polarised): 60 s (bands at 53 k-points) and 69 s (bands at 77 k-points) on 16 vCPUs (AMD EPYC).", "Together these used 95 vCPU-minutes."]}}